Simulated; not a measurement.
{"subject": "Diffusion of one Zr adatom at a B step (with a triangular microfacet) of Ru(0001)", "series": ["Adatoms at a B step (with a triangular microfacet) of Ru(0001), in which the adatom changes", "Zr adatoms at a B step (with a triangular microfacet) of metals' close-packed faces, in which the substrate's metal changes"], "substrate": "The cell has Ru₁₀₈ and one adatom, in 8.07 × 19.12 Å at 90°, and is 24.6 Å high. It was cut from the hcp crystal (a = 2.691 Å in PBEsol, and r²SCAN+rVV10's c/a of 1.577), with close-packed rows along x, and its lowest 54 atoms are held. The slab is the vicinal (1 0 -1 8) face, whose straight steps have no kinks and lie only four or five rows apart. The clean slab was relaxed in each semilocal method, also from one random shake, which found nothing lower by over 0.02 eV. No other reconstruction was tried, whatever the real face does.", "method": {"PBEsol": "Plane-wave PAW in the DFT code, with a cutoff of 420 eV (the middle of a smooth one), 4 × 2 k-points shifted off Γ, Gaussian smearing of 0.15 eV extrapolated to zero, and a dipole correction. Sites and saddles were run without spin, unless a test of each found a lower magnetic state. Each site and saddle is converged to 0.03 eV/Å on DFT's own forces, and each saddle's DFT curvature along its path is negative or nearly zero, unless a doubt says otherwise. Forces had an SCF tolerance of 1e-6 eV an atom, which is looser than the default. Each energy had the default, and the program's search for lower electronic states. In a magnetic slab that search keeps the order of the slab's moments.", "r²SCAN+rVV10": "Converged in the same way at its own lattice constant (+0.2%), with a cutoff of 450 eV. Its points began at PBEsol's, and it had no search of its own for other sites or paths.", "RPBE": "Converged in the same way at its own lattice constant (+1.6%), with a cutoff of 420 eV. Its points began at PBEsol's, and it had no search of its own for other sites or paths.", "search": "The learned potential PET-MAD-S v1.6.0 and then PET-OMAD-S v1.0.0, corrected to this case's 52 PBEsol points, proposed the structures. From 17 unlike places it found 6 sites and traced 3 paths between sites, and 1 exchange with one surface atom, of which DFT followed the lowest if it came within about 0.6 eV of the hops. Every energy here is DFT's, but which sites a saddle joins, and the stability of each point in other directions, rest on that corrected potential.", "left_out": "The energies have no zero-point or thermal part, and no spin–orbit coupling. The cell is neutral, and the surface has no defects but those named."}, "known_errors": ["Against 5 measured barriers along steps, r²SCAN+rVV10's median error is 35% (0.27 eV), and against 10 measured Ehrlich–Schwoebel barriers it is 0.15 eV (120% of their mean size), with 0.68 eV the worst. PBEsol's are 39% and 136%, and RPBE's 30% and 98%. Always guessing the median measured value would err by 18% and 0.05 eV (44%), so both miss our marks. It was noticed afterwards that one measured descent probably counts from a trap at the step's brink. Counted so, r²SCAN+rVV10's median error falls to 0.10 eV (85%), which still misses. Real steps have kinks, at which descent can be easier. On flat faces, mostly of metals, r²SCAN+rVV10's barriers have a median error of 26% against 87 measurements, which misses our mark of 20%.", "Against 26 measured adsorption energies of metal atoms, nearly all on metals, r²SCAN+rVV10's median error is 26% (0.53 eV; always guessing the measured median gives 15%), and it binds too strongly in 21. That misses our mark of 10%.", "A harder search from other starts, begun on another potential, was made for 7 random cases of this sort (1 slower one had not ended, and may do worse). It changed none of 27 barriers by over 0.03 eV, and 1 more had a value in only one of the searches. Rearranged structures are only met by chance, and it met one over 0.1 eV below the usual search's lowest in none of those cases.", "In 4 random cases at steps, one more layer with a finer k-mesh and more vacuum changed barriers by a mean of 0.02 eV (4% of their mean size) and at most 0.05 eV, and adsorption energies by a mean of 0.01 eV (1% or less of their mean size) and at most 0.01 eV. It changed one case's Ehrlich–Schwoebel barriers by more, from +0.09 to -0.06 eV by a hop, and from -0.07 to -0.16 by exchange. Wider terraces weren't tried. "], "meanings": "An adsorption energy is from the clean slab and the free atom, and is negative where the atom binds. The terrace's hop runs along the step, between the first and second rows behind the edge's own. A barrier for descending counts from the lowest site at the brink, or from the terrace's if the brink has none. An Ehrlich–Schwoebel barrier is the descent's saddle less that of the terrace's hop. In an exchange the adatom takes the place of an atom of the edge, and pushes it out to the step's foot. Exchange on the terrace and along the foot isn't covered, though on some (100) faces it is the terrace's easier move.", "doubts": ["Some of these results are doubtful; see the notes after them."], "energies_eV": {"barrier for hopping on the terrace": {"PBEsol": 0.381, "r²SCAN+rVV10": 0.387, "RPBE": 0.355}, "barrier for hopping along the step's foot": {"PBEsol": 0.273, "r²SCAN+rVV10": 0.266, "RPBE": 0.25}, "barrier for descending by a hop": {"PBEsol": 0.982, "r²SCAN+rVV10": 0.976, "RPBE": 0.87}, "barrier for descending by exchange": {"PBEsol": 0.75, "r²SCAN+rVV10": 0.671, "RPBE": 0.641}, "adsorption energy at the step's foot": {"PBEsol": -8.348, "r²SCAN+rVV10": -7.589, "RPBE": -6.975}}, "agreement_between_methods": ["The barrier for hopping along the step's foot spans 0.023 eV among these 3 methods, or 9% of their mean size.", "The adsorption energy at the step's foot spans 1.373 eV among these 3 methods, or 18% of their mean size.", "Of descent by a hop and descent by exchange, descent by exchange is lower in PBEsol, r²SCAN+rVV10 and RPBE.", "They agree on the sign of each energy that more than one of them gives."], "rates_per_second": {"about": "At 25, 100, 250 and 400 °C, for crossing one copy of that saddle from the site that its barrier counts from, by transition-state theory with no tunnelling or recrossing. Every method takes PBEsol's prefactors, which treat the adatom alone, on a held slab, as a quantum harmonic oscillator. The prefactors haven't been checked against measurements, and an error of 0.1 eV in a barrier changes a rate 49-fold at 25 °C and 5.6-fold at 400 °C.", "hopping on the terrace": {"prefactor": "2.9e12, 2.9e12, 2.9e12, 2.9e12 (from vibrations of 2.6, 2.6 and 6.8 THz at the site, and 2.4 and 6.7 THz across the saddle)", "PBEsol": "1.1e6, 2.1e7, 6.2e8, 4.1e9", "r²SCAN+rVV10": "8.4e5, 1.7e7, 5.4e8, 3.7e9", "RPBE": "2.9e6, 4.7e7, 1.1e9, 6.4e9", "fastest_over_slowest": "3.5, 2.7, 2, 1.7"}, "hopping along the step's foot": {"prefactor": "1.9e12, 1.9e12, 1.9e12, 1.9e12 (from vibrations of 2.2, 3.5 and 5.8 THz at the site, and 4.3 and 5.6 THz across the saddle)", "PBEsol": "4.5e7, 3.8e8, 4.4e9, 1.7e10", "r²SCAN+rVV10": "6.0e7, 4.8e8, 5.1e9, 1.9e10", "RPBE": "1.1e8, 7.8e8, 7.3e9, 2.5e10", "fastest_over_slowest": "2.4, 2, 1.7, 1.5"}, "descending by a hop": {"prefactor": "2.4e12, 2.4e12, 2.4e12, 2.4e12 (from vibrations of 2.4, 2.7 and 6.8 THz at the site, and 2.9 and 6.5 THz across the saddle)", "PBEsol": "6.0e-5, 1.3e-1, 8.2e2, 1.1e5", "r²SCAN+rVV10": "7.6e-5, 1.6e-1, 9.4e2, 1.2e5", "RPBE": "4.7e-3, 4.2e0, 9.8e3, 7.2e5", "fastest_over_slowest": "78, 33, 12, 6.9"}, "descending by exchange": {"prefactor": "2.9e12, 2.9e12, 2.9e12, 2.9e12 (assumed to be that for hopping on the terrace, so these rates may be tenfold off or more)", "PBEsol": "6.1e-1, 2.2e2, 1.7e5, 7.0e6", "r²SCAN+rVV10": "1.3e1, 2.5e3, 9.9e5, 2.7e7", "RPBE": "4.3e1, 6.4e3, 1.9e6, 4.6e7", "fastest_over_slowest": "70, 30, 11, 6.5"}}, "sites_and_saddles_in_PBEsol": {"terrace site": {"nearest_neighbours_A": "2 Ru at 2.48, 1 Ru at 2.52", "distance_beyond_the_edge's_row_A": -3.79, "height_over_the_edge's_row_A": 1.95, "most_displaced_atom_of_the_slab": "Ru, by 0.10 Å", "adatom's_Bader_charge_e": 1.11, "adatom's_Hirshfeld_moment_muB": 0.0, "change_in_the_work_function_eV": -0.63, "atoms_around_the_adatom_A": "Zr 0.00 0.00 0.00; Ru 1.41 -0.38 -2.00; Ru -1.41 -0.38 -2.00; Ru 0.00 2.05 -1.46; Ru 0.00 -2.59 -2.53; Ru 2.69 1.97 -1.51; Ru -2.70 1.97 -1.51; Ru 0.00 0.90 -3.87"}, "saddle on the terrace": {"energy_over_the_terrace_site_eV": 0.381, "nearest_neighbours_A": "1 Ru at 2.42, 1 Ru at 2.51, 1 Ru at 2.57", "distance_beyond_the_edge's_row_A": -3.14, "height_over_the_edge's_row_A": 1.97, "most_displaced_atom_of_the_slab": "Ru, by 0.08 Å", "adatom's_Bader_charge_e": 1.11, "adatom's_Hirshfeld_moment_muB": 0.0, "change_in_the_work_function_eV": -0.65, "adatom's_rough_share_of_the_motion_along_the_path": 0.93, "atoms_around_the_adatom_A": "Zr 0.00 0.00 0.00; Ru -0.08 -1.04 -2.19; Ru 1.31 1.37 -1.64; Ru -1.44 1.36 -1.63; Ru 2.63 -0.97 -2.18; Ru -2.77 -0.97 -2.18; Ru -0.07 3.51 -1.21"}, "site at the brink": {"energy_over_the_terrace_site_eV": 0.228, "nearest_neighbours_A": "2 Ru at 2.48, 1 Ru at 2.49", "distance_beyond_the_edge's_row_A": -1.48, "height_over_the_edge's_row_A": 1.94, "most_displaced_atom_of_the_slab": "Ru, by 0.11 Å", "adatom's_Bader_charge_e": 1.08, "adatom's_Hirshfeld_moment_muB": 0.0, "change_in_the_work_function_eV": -0.65, "atoms_around_the_adatom_A": "Zr 0.00 0.00 0.00; Ru 1.42 -0.36 -2.00; Ru -1.42 -0.36 -2.00; Ru 0.00 1.95 -1.54; Ru 0.00 -2.59 -2.52; Ru 2.71 1.86 -1.54; Ru -2.71 1.86 -1.54; Ru 0.00 0.91 -3.84"}, "saddle of the descent by a hop": {"energy_over_the_terrace_site_eV": 1.21, "nearest_neighbours_A": "2 Ru at 2.33", "distance_beyond_the_edge's_row_A": 0.59, "height_over_the_edge's_row_A": 1.81, "most_displaced_atom_of_the_slab": "Ru, by 0.10 Å", "adatom's_Bader_charge_e": 0.97, "adatom's_Hirshfeld_moment_muB": 0.0, "change_in_the_work_function_eV": -0.68, "adatom's_rough_share_of_the_motion_along_the_path": 0.97, "atoms_around_the_adatom_A": "Zr 0.00 0.00 0.00; Ru -1.43 -0.18 -1.83; Ru 1.43 -0.18 -1.83; Ru 0.00 -2.36 -2.34; Ru 0.00 1.19 -3.64; Ru -2.71 -2.38 -2.37; Ru 2.71 -2.38 -2.37"}, "saddle of the descent by exchange": {"energy_over_the_terrace_site_eV": 0.978, "nearest_neighbours_A": "1 Ru at 2.33, 2 Ru at 2.56", "distance_beyond_the_edge's_row_A": -0.68, "height_over_the_edge's_row_A": 1.43, "most_displaced_atom_of_the_slab": "Ru, by 1.19 Å, with its neighbours 1 Zr at 2.33, 2 Ru at 2.52 Å", "adatom's_Bader_charge_e": 1.13, "adatom's_Hirshfeld_moment_muB": 0.0, "change_in_the_work_function_eV": -0.54, "adatom's_rough_share_of_the_motion_along_the_path": 0.33, "atoms_around_the_adatom_A": "Zr 0.00 0.00 0.00; Ru 0.00 2.14 -0.92; Ru -1.42 -1.26 -1.72; Ru 1.43 -1.26 -1.72; Ru -2.67 1.03 -1.22; Ru 2.67 1.03 -1.22; Ru 0.00 0.06 -3.51; Ru -1.35 2.35 -3.04; Ru 1.35 2.35 -3.04; Ru 0.00 -3.46 -2.23"}, "site at the step's foot": {"nearest_neighbours_A": "1 Ru at 2.56, 2 Ru at 2.60, 1 Ru at 2.79, 1 Ru at 2.80", "distance_beyond_the_edge's_row_A": 2.43, "height_over_the_edge's_row_A": -0.01, "most_displaced_atom_of_the_slab": "Ru, by 0.08 Å", "adatom's_Bader_charge_e": 1.21, "adatom's_Hirshfeld_moment_muB": 0.0, "change_in_the_work_function_eV": -0.34, "atoms_around_the_adatom_A": "Zr 0.00 0.00 0.00; Ru 0.00 -1.07 -2.33; Ru 1.38 1.26 -1.81; Ru -1.39 1.26 -1.81; Ru 1.36 -2.39 -0.48; Ru -1.37 -2.39 -0.48; Ru 2.69 -1.02 -2.23; Ru -2.69 -1.02 -2.23; Ru 0.00 3.53 -1.34; Ru 0.00 0.95 -4.02"}, "saddle along the step's foot": {"energy_over_the_terrace_site_eV": -0.461, "nearest_neighbours_A": "2 Ru at 2.41, 2 Ru at 2.88", "distance_beyond_the_edge's_row_A": 2.33, "height_over_the_edge's_row_A": 0.13, "most_displaced_atom_of_the_slab": "Ru, by 0.11 Å", "adatom's_Bader_charge_e": 1.21, "adatom's_Hirshfeld_moment_muB": 0.0, "change_in_the_work_function_eV": -0.4, "adatom's_rough_share_of_the_motion_along_the_path": 0.96, "atoms_around_the_adatom_A": "Zr 0.00 0.00 0.00; Ru 0.00 -2.34 -0.58; Ru 0.00 1.41 -1.95; Ru -1.35 -0.91 -2.38; Ru 1.35 -0.91 -2.38; Ru -2.70 -2.24 -0.62; Ru 2.70 -2.24 -0.62; Ru -2.70 1.36 -1.94; Ru 2.70 1.36 -1.94; Ru -1.35 3.67 -1.46; Ru 1.35 3.67 -1.46"}}, "clean_surface": {"work_function_eV": {"PBEsol": 4.85, "r²SCAN+rVV10": 4.81, "RPBE": 4.54}, "largest_Hirshfeld_moment_of_an_atom_muB": {"PBEsol": 0.0, "r²SCAN+rVV10": 0.88, "RPBE": 0.0}}, "free_atom": {"moment_muB": {"PBEsol": 4.0, "r²SCAN+rVV10": 4.0, "RPBE": 2.0}, "note": "Each is that method's lowest state, while the real atom has 2 unpaired electrons (by ASE's table)."}, "notes_on_the_results": {"doubts": ["For the site at the brink, saddle of the descent by a hop and saddle of the descent by exchange, the program warned in r²SCAN+rVV10 that it couldn't confirm the electronic state as the lowest.", "The clean slab is magnetic in r²SCAN+rVV10 (up to 0.88 μB on an atom), but not in PBEsol and RPBE. That magnetism may be an error of the functional, which its values then carry."]}, "run_times": ["r²SCAN+rVV10 relaxation of a bulk metal in the DFT code (2 atoms): 12 s on 8 vCPUs (AMD EPYC).", "r²SCAN+rVV10 relaxation of a clean slab (108 atoms): 201 s on one H100.", "PBEsol relaxation of a bulk metal in the DFT code (2 atoms): 8 s on 8 vCPUs (AMD EPYC).", "PBEsol relaxation of a clean slab, 2 runs (108 atoms): 13 to 35 s each on one H100.", "search for sites and paths on the learned potential PET-MAD-S v1.6.0 (109 atoms): 578 s on 8 vCPUs (AMD EPYC).", "PBEsol single points that steer the search in the DFT code, 8 runs (109 atoms): 10 to 29 s each on one H100.", "search for sites and paths on the learned potential PET-OMAD-S v1.0.0, corrected to the DFT points so far, 3 runs (109 atoms): 229 to 515 s each on 8 vCPUs (AMD EPYC, Intel Xeon).", "PBEsol points that settle a minimum, and its search for lower states, in the DFT code, 3 runs (109 atoms): 37 to 66 s each on one H100.", "PBEsol points that settle a saddle, and its search for lower states, in the DFT code, 6 runs (109 atoms): 39 to 82 s each on one H100.", "PBEsol single point of a clean slab, with the search for lower states, in the DFT code (108 atoms): 27 s on one H100.", "PBEsol states of a free atom in the DFT code (1 atoms): 100 s on 8 vCPUs (AMD EPYC).", "PBEsol single points for the adatom's vibrations in the DFT code, 6 runs (109 atoms): 27 to 40 s each on one H100.", "r²SCAN+rVV10 single point of a clean slab, with the search for lower states, in the DFT code (108 atoms): 150 s on one H100.", "r²SCAN+rVV10 states of a free atom in the DFT code (1 atoms): 291 s on 8 vCPUs (AMD EPYC).", "r²SCAN+rVV10 points that settle a minimum, and its search for lower states, in the DFT code, 3 runs (109 atoms): 213 to 304 s each on one H100.", "r²SCAN+rVV10 points that settle a saddle, and its search for lower states, in the DFT code, 4 runs (109 atoms): 190 to 336 s each on one H100.", "RPBE relaxation of a bulk metal in the DFT code (2 atoms): 8 s on 8 vCPUs (AMD EPYC).", "RPBE relaxation of a clean slab, 2 runs (108 atoms): 15 to 30 s each on one H100.", "RPBE single point of a clean slab, with the search for lower states, in the DFT code (108 atoms): 28 s on one H100.", "RPBE states of a free atom in the DFT code (1 atoms): 22 s on 8 vCPUs (AMD EPYC).", "RPBE points that settle a minimum, and its search for lower states, in the DFT code, 3 runs (109 atoms): 43 to 60 s each on one H100.", "RPBE points that settle a saddle, and its search for lower states, in the DFT code, 4 runs (109 atoms): 42 to 54 s each on one H100."]}